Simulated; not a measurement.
{"formula": "BaCu6As2", "space_group": "P4/mmm", "property": "shifts of the vibrations at Γ with pressure", "method": {"name": "harmonic modes at Γ, from force constants by perturbation theory in r²SCAN, in cells with 2% less and more volume, with the shape and atoms relaxed", "program": "The DFT code, with our own scripts for the modes and their slopes", "known_error": "In our only test on a metal, Sb, the slope was nearly twice the measured one, while in 14 insulators without moments, half of 62 measured slopes, all under 10 cm⁻¹ per GPa, were met within 0.4."}, "notes": ["A Grüneisen parameter is −d ln ν/d ln V, and a slope is that times the frequency over the bulk modulus, both at zero pressure and 0 K.", "A line whose frequency is imaginary or zero is given no shift.", "In our tests, two codes' Grüneisen parameters differed by up to 0.15 for lines above 170 cm⁻¹, and mostly by up to 0.4 for those from 90 to 150, and none under 90 was compared. For a line near 90 cm⁻¹ that pressure softens fast, they were −5.9 and −4.4.", "A negative frequency is an imaginary one.", "The k-points can move a metal's low modes far: in our tests a denser mesh raised one by half in one metal, and made a large imaginary one real in another."], "caution": "Some of these results are doubtful; see the notes after them.", "values": {"highest_mode_slope_cm-1_per_GPa": null, "highest_mode_gruneisen_parameter": null, "least_gruneisen_parameter_of_modes_from_50_cm-1": null, "modes": [{"frequency_cm-1": -27, "symmetry": "Eu", "allowed_in": "infrared", "gruneisen_parameter": null, "slope_cm-1_per_GPa": null, "kinetic_energy_and_motion": "Cu 88%"}, {"frequency_cm-1": 77, "symmetry": "Eu", "allowed_in": "infrared", "gruneisen_parameter": null, "slope_cm-1_per_GPa": null, "kinetic_energy_and_motion": "Ba 77%, Cu 22%"}, {"frequency_cm-1": 91, "symmetry": "A2u", "allowed_in": "infrared", "gruneisen_parameter": null, "slope_cm-1_per_GPa": null, "kinetic_energy_and_motion": "Ba 79%"}, {"frequency_cm-1": 91, "symmetry": "Eg", "allowed_in": "Raman", "gruneisen_parameter": null, "slope_cm-1_per_GPa": null, "kinetic_energy_and_motion": "As 63%, Cu 37%"}, {"frequency_cm-1": 120, "symmetry": "Eg", "allowed_in": "Raman", "gruneisen_parameter": null, "slope_cm-1_per_GPa": null, "kinetic_energy_and_motion": "Cu 100%"}, {"frequency_cm-1": 134, "symmetry": "A1g", "allowed_in": "Raman", "gruneisen_parameter": null, "slope_cm-1_per_GPa": null, "kinetic_energy_and_motion": "Cu 61%, As 39%"}, {"frequency_cm-1": 140, "symmetry": "B2u", "allowed_in": "neither Raman nor infrared", "gruneisen_parameter": null, "slope_cm-1_per_GPa": null, "kinetic_energy_and_motion": "Cu 100%"}, {"frequency_cm-1": 148, "symmetry": "B1g", "allowed_in": "Raman", "gruneisen_parameter": null, "slope_cm-1_per_GPa": null, "kinetic_energy_and_motion": "Cu 100%"}, {"frequency_cm-1": 151, "symmetry": "A2u", "allowed_in": "infrared", "gruneisen_parameter": null, "slope_cm-1_per_GPa": null, "kinetic_energy_and_motion": "Cu 79%, As 21%"}, {"frequency_cm-1": 153, "symmetry": "Eu", "allowed_in": "infrared", "gruneisen_parameter": null, "slope_cm-1_per_GPa": null, "kinetic_energy_and_motion": "Cu 54%, As 44%"}, {"frequency_cm-1": 193, "symmetry": "A1g", "allowed_in": "Raman", "gruneisen_parameter": null, "slope_cm-1_per_GPa": null, "kinetic_energy_and_motion": "As 61%, Cu 39%; stretches Cu–As"}, {"frequency_cm-1": 194, "symmetry": "A2u", "allowed_in": "infrared", "gruneisen_parameter": null, "slope_cm-1_per_GPa": null, "kinetic_energy_and_motion": "Cu 56%, As 44%; stretches Cu–As"}, {"frequency_cm-1": 197, "symmetry": "Eu", "allowed_in": "infrared", "gruneisen_parameter": null, "slope_cm-1_per_GPa": null, "kinetic_energy_and_motion": "Cu 100%"}, {"frequency_cm-1": 207, "symmetry": "A2u", "allowed_in": "infrared", "gruneisen_parameter": null, "slope_cm-1_per_GPa": null, "kinetic_energy_and_motion": "Cu 94%; stretches Cu–As"}, {"frequency_cm-1": 232, "symmetry": "Eg", "allowed_in": "Raman", "gruneisen_parameter": null, "slope_cm-1_per_GPa": null, "kinetic_energy_and_motion": "Cu 63%, As 37%; stretches Cu–As"}, {"frequency_cm-1": 250, "symmetry": "Eu", "allowed_in": "infrared", "gruneisen_parameter": null, "slope_cm-1_per_GPa": null, "kinetic_energy_and_motion": "Cu 80%, As 20%; stretches Cu–As"}], "bulk_modulus_GPa": 76, "percent_change_of_axes_for_1_percent_of_volume": {"a": 0.32, "c": 0.36}}, "structure": {"cell": {"a": 4.158, "c": 8.801}, "sites": [["Ba", "1a", 0, 0, 0], ["Cu", "1b", 0, 0, 0.5], ["Cu", "1d", 0.5, 0.5, 0.5], ["Cu", "4i", 0, 0.5, 0.3429], ["As", "2h", 0.5, 0.5, 0.2032]], "relaxed_in": "r²SCAN", "starting_structure": "a calculated one from the Materials Project"}, "ground_state": {"method": "r²SCAN", "program": "dft", "energy_above_hull_meV_per_atom": 14, "magnetic_order": "none"}, "notes_on_the_results": {"notes": ["If it's really a metal, free electrons largely hide the infrared lines.", "An imaginary frequency means that in r²SCAN the crystal would distort along that vibration. Moving the atoms along the vibration at 27i cm⁻¹ would lower the space group to Amm2 or Pmm2, or further, depending on how its components are combined.", "No shift counts as a value, since the structure is unstable as calculated.", "Its harmonic spectrum, by frozen waves, has a mode of 29i cm⁻¹ at Z, so the crystal may distort at 0 K, and all of this is for the undistorted structure."]}, "run_times": {"this_property": ["r²SCAN relaxation in a fixed cell, 5 runs (9 atoms, 576 k-points): from 12 s (2 steps) to 15 s (4 steps) on 16 vCPUs (AMD EPYC), summing to 65 s.", "r²SCAN DFPT Γ-point phonons with their ground state, 3 runs (9 atoms, 576 k-points): 14 to 18 min each on 16 vCPUs (AMD EPYC), summing to 48 min.", "Together these used 13 vCPU-hours."]}}